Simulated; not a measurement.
{"formula": "Sc3PdSi2", "space_group": "Pnma", "property": "magnetic ground state among collinear orders", "method": {"name": "r²SCAN", "program": "dft", "known_error": "On metals with no moment on V to Ni or in an f shell in our tests, it told rightly whether a magnet has a net moment or is an antiferromagnet in 4 of 7, gave moments to 7 of 18 that have no magnetic order, and made weak magnets' moments several times too large. Its competing phases and elements may have used any of our builds. Put on one zero, their energies agreed within 0.13 meV per atom in nine of ten, but about one magnetic run in fifty ended in another state."}, "notes": ["The moments are spins alone, and a site's is that within a sphere whose radius is about 0.4 of its atom's shortest bond.", "A label such as Sc2 counts that element's sites, in the structure's order."], "caution": "Some of these results are doubtful; see the notes after them.", "values": {"magnetic_order": "ferromagnetic", "kind_of_order_is_decided_in_this_method": false, "net_moment_μB_per_formula_unit": 0.46, "magnetisation_T": 0.047, "site_moments_μB": {"Sc2": 0.09, "Sc3": 0.09}, "spin_polarisation_at_fermi_level_percent": -31, "list_of_orders": [{"order": "parallel spins", "energy_meV_per_magnetic_atom": 0}, {"order": "no moments", "energy_meV_per_magnetic_atom": 3.7}]}, "structure": {"cell": {"a": 10.835, "b": 4.099, "c": 10.257}, "sites": [["Sc", "4c", 0.0501, 0.25, 0.1237], ["Sc", "4c", 0.2175, 0.25, 0.8081], ["Sc", "4c", 0.3695, 0.25, 0.0687], ["Pd", "4c", 0.1245, 0.25, 0.3758], ["Si", "4c", 0.314, 0.25, 0.5108], ["Si", "4c", 0.4919, 0.25, 0.8121]], "relaxed_in": "r²SCAN", "starting_structure": "a calculated one from the Alexandria database"}, "ground_state": {"method": "r²SCAN", "program": "dft", "energy_above_hull_meV_per_atom": 66}, "notes_on_the_results": {"notes": ["By their coarse meshes of k-points, the list's energies can be several meV off.", "The polarisation is averaged over about 0.1 eV, and is negative since it favours the minority spin.", "The magnetic order is undecided, since the lowest states are too close to rank with confidence. One of them has no moments, and the values are for another. DFT often gives a metal weak moments that the real one lacks, so this one's may not be real.", "No state is clearly lower than this one, of those found from nine collinear starts. The list's distances and energies, per magnetic atom, are from rougher runs with fewer k-points, on the structure relaxed from parallel spins. With the full k-points, and relaxed only where that promised a gain, the best other state lies 3.9 meV per magnetic atom higher. One rougher run, whose opposed spins are slight within the atomic spheres, ended 0.4 meV per magnetic atom above parallel spins, and isn't counted among the other states. The atoms that count as magnetic here are 2/3 of the Sc."]}}